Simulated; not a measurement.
{"formula": "LaNi2RuB", "space_group": "P4/mmm", "property": "Mössbauer parameters", "of": {"nucleus": "99Ru"}, "method": {"name": "r²SCAN", "program": "dft", "known_error": "In our tests its isomer shifts missed 11 measured ones by 0.06 mm/s on average, of a range of 1.9."}, "notes": ["The parameters are for atoms at rest. Velocities are for the γ ray of 89.4 keV. The coupling is eQVzz, for the excited level's tabulated quadrupole moment Q of +231 mb (Stone, IAEA, INDC(NDS)-0833, 2021).", "The isomer shift is against Ru metal, from the density at the nucleus by a straight line that is fitted to the measured shifts of 11 sites. Four of those are complex ions, which we calculated in salts of our own choice. We haven't compared this nucleus's calculated couplings with measured ones."], "structure": {"cell": {"a": 4.096, "c": 4.208}, "sites": [["La", "1a", 0, 0, 0], ["Ni", "2e", 0, 0.5, 0.5], ["Ru", "1c", 0.5, 0.5, 0], ["B", "1d", 0.5, 0.5, 0.5]], "relaxed_in": "r²SCAN", "starting_structure": "a calculated one from the Alexandria database"}, "values": {"sites": {"Ru": {"isomer_shift_mm_per_s": -0.39, "quadrupole_coupling_mm_per_s": -0.58, "Vzz_1e21_V_per_m2": -7.48, "asymmetry": 0, "Vzz_axis": "along c (towards a neighbouring B)"}}}, "ground_state": {"method": "r²SCAN", "program": "dft", "energy_above_hull_meV_per_atom": 114, "magnetic_order": "none"}, "notes_on_the_results": {"notes": ["By Löwdin's projections, Ru's d orbitals hold 7.44 electrons, and dxy + dx²−y² − (dxz + dyz)/2 − dz² is +0.46, with z along the axis of Vzz. These counts move charge from anions to cations, so they compare only between sites with like neighbours, and to about 0.03 electron. A positive imbalance makes Vzz more positive, but uneven p orbitals, which aren't counted, often outweigh it."]}, "run_times": {"this_property": ["r²SCAN single point with electric field gradients, 2 runs (5 atoms): 25 s (5,488 k-points) and 31 s (2,592 k-points) on 4 vCPUs.", "r²SCAN single point (5 atoms, 1,152 k-points): 31 s on 4 vCPUs (Intel Xeon).", "Together these used 5.8 vCPU-minutes."]}}